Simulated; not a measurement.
{"formula": "CaAg3Sb2", "space_group": "Immm", "property": "Bader charges", "method": {"name": "r²SCAN, with Bader's analysis of the density", "program": "our DFT code", "known_error": "In our tests on over 100 crystals, our DFT code's and VASP's mean charges of an element differed by 0.01 e in the median, and by about 0.3 e at most, in perchlorates, where our DFT code's match a calculation with all the electrons."}, "notes": ["Sites are numbered by element in the order of the structure's list, and are given only where an element's atoms differ by 0.05 e or more.", "A Bader charge is not an oxidation state: in a salt it's usually smaller, and in an alloy it also counts how the atoms share the space.", "Our own script averages the atoms' charges, and gives any maximum of the density on a bond between two like atoms of a non-metal or metalloid to those atoms.", "Electrons between the atoms, as in an electride, count as an atom's unless the density has a maximum there.", "The values leave out spin–orbit coupling."], "values": {"mean_charges_e": {"Ca": 1.42, "Ag": -0.14, "Sb": -0.5}, "charges_of_unlike_sites_e": {"Ag1": -0.07, "Ag2": -0.17, "Sb1": -0.59, "Sb2": -0.42}, "mean_basin_volumes_Å3": {"Ca": 14.5, "Ag": 22.3, "Sb": 30.0}}, "structure": {"cell": {"a": 4.659, "b": 8.52, "c": 14.229}, "sites": [["Ca", "4i", 0, 0, 0.1366], ["Ag", "4g", 0, 0.341, 0], ["Ag", "8l", 0, 0.2257, 0.3109], ["Sb", "4h", 0, 0.3318, 0.5], ["Sb", "4j", 0.5, 0, 0.3134]], "relaxed_in": "r²SCAN", "starting_structure": "a calculated one from the Alexandria database"}, "ground_state": {"method": "r²SCAN", "program": "our DFT code", "energy_above_hull_meV_per_atom": 86, "magnetic_order": "none"}, "run_times": {"this_property": ["Our DFT code, r²SCAN single point with Bader charges (12 atoms, 324 k-points): 8 s on 16 vCPUs (AMD EPYC)."]}}